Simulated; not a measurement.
{"material": "amorphous Zr₂Al₂O₇", "defect": "Al vacancy", "method": "These results are calculated by density functional theory, in the hybrid HSE06 unless a key names another functional. The film is modelled by 6 periodic cells, with no surface, which were chosen from 8 for a low energy and a wide gap. First the learned potential PET-MAD-S 1.6 quenched them from the melt at about 60 K/ps, with springs to keep hot anions from pairing. r²SCAN then aged each by keeping whichever of over 100 local disturbances lowered it, and r²SCAN+rVV10 relaxed it to zero stress. Plain r²SCAN then relaxed its atoms once more. Each site is a random Al atom of a cell. The film only relaxes about the defect, and isn't melted or annealed with it. The search can move the defect by a bond or more, and to another place at each charge. Our plane-wave PAW DFT code relaxed each charge at fixed volume and spin, first in r²SCAN (500 eV) from distorted starts and from the neighbouring charges' structures, and then in HSE06 (450 eV) from the best of those, at Γ. Spin–orbit coupling and zero-point motion are left out. Charged cells have Kumagai and Oba's correction, and vertical levels that of Gake et al., both in our own code, with the film's dielectric constants from perturbation theory in r²SCAN, at Γ in one to three of its cells.", "known_error": "In our tests, mostly on vacancies, H and main-group guests in oxides and nitrides, a site's thermodynamic level in HSE06 moved by 0.05 eV in VASP at the same structures (root mean square), by 0.2 in a cell four times as large, and by 0.2 with 60% more starts, which moved a mean of six sites by 0.1. Most hardly moved, and a few by 1 eV or more. Those starts moved HSE06's vertical levels by 0.4 eV, and formation energies in both HSE06 and r²SCAN by 0.2, apart from two sites in Si₃N₄. Where we compared them, HSE06's gaps of such cells lay from about 1.5 eV under measured ones (SiO₂ and AlN) to about 1 over (Nb₂O₅), so whether a level near an edge is in a real film's gap isn't settled.", "check_against_measurements": "In HSE06, eleven vertical levels in amorphous oxides were 0.9 eV from measured absorption, photoemission and detrapping energies (root mean square), which misses our bar of 0.6, though an absorption also has the attraction that these leave out. The error in a change was 1.2 eV, against 2.1 for predicting none. HSE06's thermodynamic levels in two silicate glasses failed against redox potentials in melts: under 80% of pairs were in order, and changes were worse than predicting none. A melt compensates each charge and these cells don't, and the errors follow the defect's charge, by about 1 eV for each unit.", "definitions": "A level is the Fermi level at which two relaxed charges are equal in energy, whatever barrier lies between them. A vertical level keeps the atoms of its first charge, and has no attraction between electron and hole. Each method's edges are its own highest filled and lowest empty levels of the same cell with nothing added. They can be tail states, and they and the film's own traps can lie on the miscoordinated atoms that a fast quench leaves. U is the level at which a charge gains an electron less that at which it loses one. It is given only at sites where every carrier is on or beside the defect, so its mean needn't be the difference of the mean levels. A carrier counts as spread if under about half of it lies in a sphere of 15 atoms' volume. So small a cell can't hold a shallow, hydrogen-like state. A state with no unpaired electron is spin-restricted. Each method has its own state of each charge, which is the lowest that it found, except that one with a spread carrier has to be 0.7 eV lower to count, and one with a carrier trapped elsewhere 0.5 eV. Charges that weren't tried can be lower, as the film itself can trap further carriers. A bond is any contact within 0.45 Å of the covalent radii's sum that no third atom bridges at over 80°. Formation energies have the Fermi level at the method's own valence edge, and exchange atoms with fcc Al. They leave out what the glass itself gained, where undoing the defect shows a gain.", "charges_tried": ["−1", "−2", "−3"], "sites": 6, "levels": [{"charges": "−1/−2", "above_valence_edge_in_hse06_ev": {"mean": 2.09, "standard_deviation": 0.44, "sites": 6}, "below_conduction_edge_in_hse06_ev": {"mean": 3.19, "standard_deviation": 0.48, "sites": 6}, "above_valence_edge_by_site_in_hse06_ev": [1.63, 1.99, 2.36, 2.06, 1.68, 2.8], "above_valence_edge_in_r2scan_ev": {"mean": 1.06, "standard_deviation": 0.44, "sites": 6}}, {"charges": "−2/−3", "above_valence_edge_in_hse06_ev": {"mean": 1.78, "standard_deviation": 0.35, "sites": 6}, "below_conduction_edge_in_hse06_ev": {"mean": 3.5, "standard_deviation": 0.32, "sites": 6}, "above_valence_edge_by_site_in_hse06_ev": [1.83, 1.84, 1.96, 2.06, 1.08, 1.89], "above_valence_edge_in_r2scan_ev": {"mean": 1.1, "standard_deviation": 0.35, "sites": 6}}, {"charges": "−1/−3", "above_valence_edge_in_hse06_ev": {"mean": 1.93, "standard_deviation": 0.34, "sites": 6}, "below_conduction_edge_in_hse06_ev": {"mean": 3.34, "standard_deviation": 0.36, "sites": 6}, "above_valence_edge_by_site_in_hse06_ev": [1.73, 1.92, 2.16, 2.06, 1.38, 2.35], "above_valence_edge_in_r2scan_ev": {"mean": 1.08, "standard_deviation": 0.35, "sites": 6}}], "vertical_levels": [{"from_charge": "−2", "to_charge": "−3", "above_valence_edge_in_hse06_ev": {"mean": 3.64, "standard_deviation": 0.29, "sites": 6}, "below_conduction_edge_in_hse06_ev": {"mean": 1.63, "standard_deviation": 0.19, "sites": 6}, "above_valence_edge_by_site_in_hse06_ev": [3.96, 3.81, 3.74, 3.58, 3.13, 3.61]}, {"from_charge": "−3", "to_charge": "−2", "above_valence_edge_in_hse06_ev": {"mean": 0.61, "standard_deviation": 0.08, "sites": 3}, "below_conduction_edge_in_hse06_ev": {"mean": 4.61, "standard_deviation": 0.22, "sites": 3}, "above_valence_edge_by_site_in_hse06_ev": [null, null, 0.57, 0.7, null, 0.58], "notes_on_hse06": ["At 3 of the 6 sites there is no value, as a carrier lay away from the defect, the orbital nearest the gap wasn't the defect's, the changed state wasn't found on it, or a calculation failed. The mean leaves such sites out."]}], "u_by_charge_in_hse06_ev": {"−2": {"mean": -0.31, "standard_deviation": 0.41, "sites": 6}}, "states_in_hse06": [{"charge": "−1", "sites_by_where_its_carriers_lie": {"on or beside the defect": 6}, "sites_where_it_is_the_lowest_of_the_charges_tried_somewhere_in_the_gap": 6, "sites_by_unpaired_electrons": {"0": 6}, "sites_with_a_new_bond_between_anions": {"O–O": 6}, "formation_energy_in_r2scan_ev": {"mean": 11.03, "standard_deviation": 0.56, "sites": 6}}, {"charge": "−2", "sites_by_where_its_carriers_lie": {"on or beside the defect": 6}, "sites_where_it_is_the_lowest_of_the_charges_tried_somewhere_in_the_gap": 2, "sites_by_unpaired_electrons": {"1": 6}, "sites_by_element_with_most_spin": {"O": 6}, "formation_energy_in_r2scan_ev": {"mean": 12.09, "standard_deviation": 0.72, "sites": 6}}, {"charge": "−3", "sites_where_it_is_the_lowest_of_the_charges_tried_somewhere_in_the_gap": 6, "sites_by_unpaired_electrons": {"0": 6}, "formation_energy_in_r2scan_ev": {"mean": 13.19, "standard_deviation": 1.03, "sites": 6}}], "film": {"cells": 6, "atoms_in_a_cell": {"Al": 20, "O": 70, "Zr": 20}, "atoms_of_all_its_cells_by_number_of_bonds_in_r2scan": {"Al": {"4": 47, "5": 56, "6": 17}, "O": {"2": 7, "3": 295, "4": 111, "5": 7}, "Zr": {"5": 6, "6": 38, "7": 58, "8": 18}}, "density_in_r2scan_rvv10_g_per_cm3": 4.6, "static_dielectric_constant_in_r2scan": 15.85, "electronic_dielectric_constant_in_r2scan": 3.96, "gap_in_hse06_ev": 5.27, "gap_in_r2scan_ev": 4.08, "cells_found_to_trap_one_hole_stably_with_nothing_added_in_hse06": "6 of 6", "level_of_that_hole_above_valence_edge_in_hse06_ev": {"mean": 0.92, "standard_deviation": 0.11, "sites": 6}, "cells_found_to_trap_one_electron_stably_with_nothing_added_in_hse06": "6 of 6", "level_of_that_electron_above_valence_edge_in_hse06_ev": {"mean": 4.69, "standard_deviation": 0.18, "sites": 6}}, "run_times": ["a batch of r²SCAN relaxations in our DFT code, 107 runs (109 to 110 atoms): 10 to 498 s each on 16 vCPUs (AMD EPYC, Intel Xeon).", "a batch of HSE06 relaxations in our DFT code, 43 runs (109 to 110 atoms): 39 to 903 s each on 16 vCPUs (AMD EPYC, Intel Xeon).", "a batch of HSE06 single points in our DFT code, 6 runs (109 atoms): 27 to 125 s each on 16 vCPUs (AMD EPYC)."]}